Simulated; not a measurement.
{"material": "amorphous Al₅₀Hf₅₀ oxide", "family": "amorphous high-κ oxides", "design": {"base": "Al", "second": "Hf", "second_percent": 50, "third": null, "third_percent": 0, "fourth": null, "fourth_percent": 0, "nitrogen": 0}, "nominal_atomic_percent": {"Al": 18.18, "Hf": 18.18, "O": 63.64}, "method": "One cell of this glass, which learned potentials quenched from the melt and DFT then relaxed. One cell's values scatter about the glass's. Springs kept the hot anions from pairing. So fast a quench leaves more disorder than a real glass has, and the composition may really crystallise or unmix. VASP then calculated the cells in r²SCAN+rVV10 at one k-point, without spin. A cell counts as relaxed if no force is over 0.15 eV/Å. A learned potential proposes how the ions follow a strain or a field, and directions in which it slides are pinned. That can leave one cell's modulus a fifth too high. The moduli are Voigt's averages, an upper bound. Neighbours are counted within 1.32 times the cation's usual distance to its three nearest anions, and their means are over the cations. The mean bond length averages each kind of bond's median. The formation energy is from the elements' crystals and molecules, whose runs had their own cutoff and k-meshes, with no correction. The electrons' responses are plain r²SCAN's. The spectrum is of independent electrons on a finer mesh, with the empty bands raised by HSE06's shift. Tauc's line is fitted where α is 30,000 to 200,000 per cm, and no gap is given where it ends well below the cells' lowest transitions. The index is at 633 nm, from ε∞ in a finite field, with that spectrum's dispersion.", "check_against_measurements": {"summary": "Against measurements on dense films and bulk glasses of oxides and oxynitrides, this method's mean error, and its root-mean-square error in a change, were: density 1% low and 5% (45 cases); Young's modulus 18% low and 21% (29 cases); index 1% high and 3% (34 cases); dielectric constant κ 3% low and 37% (76 cases); Tauc gap 13% low and 23% (31 cases, and 1 with no value). Over amorphous materials of all sorts, they were 1% high and 2% for 50 bond lengths, and 1% high and 13% for 53 coordination numbers. No formation energy or thermal conductivity was compared.", "properties": {"density": {"bar": "met", "least_change_taken_as_resolved": "12%"}, "Young's modulus": {"bar": "missed, with an error in a change of 21% (23% among films), against a bar of 11% and 64% for predicting no change", "least_change_taken_as_resolved": "26%"}, "refractive index": {"bar": "missed, with an error in a change of 4.1% among films, against a bar of 3.5% and 19% for predicting no change", "least_change_taken_as_resolved": "7%"}, "dielectric constant κ": {"bar": "missed, with an error in a change of 37% (45% among films), against a bar of 15% and 90% for predicting no change", "least_change_taken_as_resolved": "57%"}, "Tauc gap": {"bar": "missed, with an error in a change of 23%, against a bar of 9% and 39% for predicting no change", "least_change_taken_as_resolved": "26%"}, "mean bond length": {"bar": "missed, with an error in a change of 2.7% among films, against a bar of 2% and 22% for predicting no change", "least_change_taken_as_resolved": "4%"}, "mean coordination number": {"bar": "missed, with an error in a change of 13% (15% among films), against a bar of 10% and 69% for predicting no change", "least_change_taken_as_resolved": "17%"}}}, "atoms_in_the_cell": {"Al": 18, "Hf": 18, "O": 63}, "density_g_per_cm3": 7.023, "youngs_modulus_gpa": 170.943, "mean_coordination": 5.639, "mean_bond_length_angstrom": 1.984, "formation_energy_ev_per_atom": -3.5, "bulk_modulus_gpa": 143.587, "shear_modulus_gpa": 65.668, "failures": [], "structure_from_the_learned_potential": {"cubic_cell_side_angstrom": 10.393, "positions_angstrom": {"Al": [[9.666, 7.272, 0.797], [0.01, 1.604, 1.202], [3.983, 9.246, 9.568], [9.58, 4.461, 2.151], [9.803, 3.54, 9.422], [2.1, 2.079, 3.398], [9.325, 1.8, 7.083], [1.45, 7.248, 9.513], [2.393, 1.234, 9.163], [5.649, 9.421, 5.287], [2.771, 9.758, 4.355], [1.275, 1.469, 6.096], [4.601, 3.474, 2.387], [1.783, 3.967, 0.761], [1.36, 9.242, 7.657], [4.772, 2.608, 9.747], [6.804, 8.332, 0.199], [7.174, 5.673, 2.286]], "Hf": [[5.885, 0.328, 7.907], [7.558, 2.98, 4.072], [4.998, 0.38, 2.197], [5.016, 6.957, 3.639], [1.816, 9.668, 1.399], [0.408, 4.285, 5.53], [2.725, 6.935, 6.146], [5.676, 7.425, 7.727], [8.558, 9.605, 5.823], [4.561, 5.946, 0.504], [9.095, 6.681, 4.554], [4.427, 2.424, 5.372], [1.922, 6.638, 2.793], [8.78, 10.382, 9.413], [6.942, 3.872, 7.357], [2.914, 4.537, 8.315], [8.489, 10.037, 2.57], [8.821, 6.472, 7.985]], "O": [[5.696, 2.1, 3.46], [7.404, 7.464, 8.992], [0.888, 5.139, 1.862], [2.744, 6.098, 9.867], [8.64, 8.673, 0.685], [5.415, 5.09, 2.568], [4.18, 0.76, 9.21], [3.405, 4.416, 1.356], [5.024, 7.766, 9.815], [8.958, 6.195, 2.0], [1.042, 4.218, 9.442], [3.865, 9.729, 0.9], [9.439, 1.894, 8.873], [2.213, 8.944, 9.47], [10.07, 9.342, 8.341], [2.715, 1.026, 5.12], [0.994, 7.741, 1.055], [0.444, 2.843, 6.989], [9.357, 5.422, 6.28], [6.531, 9.593, 1.753], [4.495, 9.15, 7.852], [7.709, 3.992, 2.3], [7.148, 9.801, 4.39], [0.76, 6.322, 4.472], [1.943, 8.626, 3.245], [10.086, 6.66, 9.598], [2.871, 0.566, 2.769], [1.404, 2.587, 1.863], [8.964, 7.749, 6.311], [4.934, 4.467, 9.459], [7.089, 6.53, 3.895], [1.211, 0.787, 0.029], [4.978, 2.203, 1.089], [2.962, 2.849, 9.624], [8.796, 0.847, 0.83], [6.855, 5.844, 7.146], [6.688, 9.009, 6.753], [8.524, 4.483, 8.638], [2.214, 8.927, 5.906], [7.984, 0.56, 7.406], [3.686, 3.138, 7.034], [8.281, 2.899, 6.15], [1.81, 0.616, 7.64], [3.447, 3.194, 3.735], [4.925, 7.676, 5.582], [6.101, 2.355, 8.48], [6.782, 9.897, 9.543], [1.397, 7.398, 7.7], [9.373, 4.433, 3.965], [6.03, 3.661, 5.515], [5.283, 0.684, 5.976], [6.467, 6.778, 1.115], [4.008, 6.213, 7.524], [0.21, 0.132, 2.301], [3.787, 7.147, 2.008], [9.282, 8.61, 3.895], [9.726, 3.303, 0.782], [1.922, 5.082, 6.583], [0.911, 2.568, 4.584], [4.539, 9.387, 3.853], [8.51, 1.417, 3.518], [10.111, 0.542, 5.987], [3.315, 6.143, 4.288]]}}, "structure_relaxed_by_dft": {"cubic_cell_side_angstrom": 10.363, "positions_angstrom": {"Al": [[9.639, 7.246, 0.812], [10.362, 1.593, 1.199], [3.966, 9.226, 9.534], [9.543, 4.435, 2.138], [9.766, 3.533, 9.385], [2.088, 2.067, 3.378], [9.29, 1.792, 7.066], [1.44, 7.212, 9.495], [2.37, 1.25, 9.139], [5.635, 9.401, 5.269], [2.753, 9.716, 4.338], [1.273, 1.453, 6.083], [4.58, 3.475, 2.388], [1.789, 3.945, 0.735], [1.353, 9.2, 7.629], [4.756, 2.601, 9.712], [6.783, 8.315, 0.197], [7.154, 5.652, 2.28]], "Hf": [[5.864, 0.347, 7.88], [7.538, 2.977, 4.072], [4.982, 0.389, 2.198], [5.02, 6.974, 3.627], [1.815, 9.625, 1.388], [0.409, 4.258, 5.507], [2.717, 6.904, 6.108], [5.663, 7.412, 7.704], [8.532, 9.574, 5.801], [4.566, 5.933, 0.5], [9.082, 6.652, 4.532], [4.403, 2.421, 5.362], [1.952, 6.578, 2.761], [8.75, 10.344, 9.391], [6.908, 3.885, 7.344], [2.896, 4.539, 8.289], [8.459, 10.002, 2.565], [8.814, 6.475, 7.956]], "O": [[5.664, 2.093, 3.457], [7.39, 7.461, 8.967], [0.868, 5.111, 1.838], [2.744, 6.076, 9.846], [8.624, 8.656, 0.68], [5.408, 5.079, 2.549], [4.156, 0.786, 9.175], [3.373, 4.446, 1.391], [5.011, 7.751, 9.788], [8.931, 6.183, 2.023], [1.025, 4.226, 9.4], [3.854, 9.72, 0.885], [9.412, 1.881, 8.851], [2.201, 8.905, 9.447], [10.028, 9.289, 8.306], [2.715, 1.012, 5.107], [0.997, 7.704, 1.052], [0.447, 2.831, 6.978], [9.34, 5.402, 6.263], [6.5, 9.547, 1.738], [4.473, 9.138, 7.825], [7.687, 3.972, 2.284], [7.121, 9.764, 4.357], [0.781, 6.281, 4.445], [1.949, 8.571, 3.228], [10.052, 6.631, 9.587], [2.864, 0.556, 2.764], [1.401, 2.57, 1.844], [8.935, 7.722, 6.281], [4.93, 4.453, 9.427], [7.072, 6.508, 3.89], [1.183, 0.774, 0.017], [4.949, 2.214, 1.091], [2.932, 2.863, 9.645], [8.748, 0.852, 0.837], [6.847, 5.851, 7.115], [6.673, 8.992, 6.729], [8.494, 4.476, 8.606], [2.191, 8.892, 5.888], [7.957, 0.561, 7.386], [3.683, 3.1, 7.053], [8.252, 2.897, 6.138], [1.804, 0.604, 7.621], [3.423, 3.189, 3.729], [4.912, 7.67, 5.574], [6.098, 2.352, 8.468], [6.75, 9.877, 9.517], [1.384, 7.352, 7.681], [9.343, 4.409, 3.954], [6.004, 3.668, 5.499], [5.278, 0.691, 5.944], [6.465, 6.759, 1.106], [3.998, 6.196, 7.498], [0.21, 0.124, 2.298], [3.802, 7.15, 1.99], [9.259, 8.58, 3.881], [9.688, 3.285, 0.771], [1.934, 5.053, 6.549], [0.902, 2.54, 4.565], [4.527, 9.347, 3.833], [8.489, 1.412, 3.528], [10.082, 0.536, 5.974], [3.335, 6.118, 4.268]]}}, "run_times": ["melt and quench on the learned potential PET-MAD-S 1.6 (with VASP's single points, to correct its pressure), 6 runs (99 atoms): 3,364 to 6,423 s each on 4 vCPUs (AMD EPYC, Intel Xeon).", "r²SCAN+rVV10 relaxation in VASP, 6 runs (99 atoms): 219 to 414 s each on 16 vCPUs (AMD EPYC, Intel Xeon).", "r²SCAN response to a field in VASP, 4 runs (99 atoms): 849 to 1,411 s each on 16 vCPUs (AMD EPYC, Intel Xeon).", "r²SCAN+rVV10 force constants in VASP, 4 runs (99 atoms): 440 to 709 s each on 16 vCPUs (AMD EPYC, Intel Xeon).", "r²SCAN+rVV10 elastic constants in VASP, 6 runs (99 atoms): 733 to 1,161 s each on 16 vCPUs (AMD EPYC).", "HSE06 levels in VASP, 4 runs (99 atoms): 111 to 274 s each on 16 vCPUs (AMD EPYC, Intel Xeon).", "r²SCAN optical spectrum in VASP, 4 runs (99 atoms): 418 to 711 s each on 16 vCPUs (AMD EPYC, Intel Xeon)."]}